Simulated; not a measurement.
{"formula": "YAsS3", "space_group": "Ama2", "property": "electronic permittivity and Born charges", "method": {"name": "HSE06 perturbation theory, with the ions held, on the structure from r²SCAN+rVV10", "program": "dft", "known_error": "In our tests of HSE06 on 19 crystals without moments, the electronic permittivity was typically 2% from the measured one, and at worst 35% too low."}, "notes": ["The indices and the reflectance, at normal incidence, hold well below the gap and above the vibrations, and the polarisability is by Clausius and Mossotti's relation. A single permittivity is a mean over directions, and the single index and the reflectance follow from the mean electronic permittivity. The principal indices are listed lowest first, and the birefringence is their spread.", "Tensors have x along a and y in the plane of a and b, and a Born tensor is that of the atom at its site's listed position, with a row for each direction of the field. An element's sites are numbered in the structure's order.", "The structure's stability wasn't tested in HSE06.", "The remaining notes are on the crystal's structure and ground state.", "The gap in r²SCAN+rVV10 is typically 20 to 30% too narrow, by our tests."], "caution": "Some of these results are doubtful; see the notes after them.", "structure": {"cell": {"a": 10.147, "b": 7.558, "c": 7.006}, "sites": [["Y", "4a", 0, 0, 0], ["As", "4b", 0.25, 0.1793, 0.3726], ["S", "4b", 0.25, 0.3858, 0.6089], ["S", "8c", 0.0794, 0.2913, 0.2028]], "relaxed_in": "r²SCAN+rVV10", "starting_structure": "a calculated one from the Alexandria database"}, "values": {"electronic_permittivity": 5.47, "refractive_index": 2.34, "principal_refractive_indices": [2.312, 2.347, 2.359], "birefringence": 0.047, "reflectance_below_the_gap": 0.161, "electronic_polarisability_Å3_per_formula_unit": 19.2, "electronic_permittivity_tensor": [[5.35, 0, 0], [0, 5.57, 0], [0, 0, 5.51]], "born_charges_e": [{"site": "Y", "mean": 3.62, "tensor": [[3.88, -0.57, 0], [-0.68, 3.93, 0], [0, 0, 3.04]]}, {"site": "As", "mean": 2.25, "tensor": [[2.6, 0, 0], [0, 1.79, 1.16], [0, 0.99, 2.37]]}, {"site": "S1", "mean": -2.19, "tensor": [[-2.57, 0, 0], [0, -2.25, -1.04], [0, -1.57, -1.74]]}, {"site": "S2", "mean": -1.84, "tensor": [[-1.95, 0.52, -0.53], [0.01, -1.73, -0.96], [-0.38, -0.76, -1.84]]}]}, "ground_state": {"method": "r²SCAN+rVV10", "program": "dft", "energy_above_hull_meV_per_atom": 82, "magnetic_order": "none"}, "notes_on_the_results": {"notes": ["Those differ slightly, which adds to the error of any difference between the runs, and can by itself fail a check.", "The field's first k-mesh was too coarse, so HSE06's response is from a finer one."]}, "run_times": {"this_property": ["HSE06 single point (10 atoms, 16 k-points): 14 s on 16 vCPUs (AMD EPYC).", "HSE06 DFPT permittivity and Born charges with their ground state (10 atoms, 16 k-points): 8.4 min on 16 vCPUs (AMD EPYC).", "r²SCAN DFPT permittivity and Born charges with their ground state (10 atoms, 16 k-points): 49 s on 4 vCPUs (AMD EPYC).", "r²SCAN DFPT permittivity and Born charges with their ground state (10 atoms, 72 k-points, further k-points of its own for the field's response): 30 s on 16 vCPUs (AMD EPYC).", "HSE06 DFPT permittivity and Born charges with their ground state (10 atoms, 64 k-points, further k-points of its own for the field's response): 79 s on 32 vCPUs (AMD EPYC).", "Together these used 3.2 vCPU-hours."]}}